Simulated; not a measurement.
{"formula": "V3Ge", "space_group": "Pm-3n", "property": "the elastic constants, and the bulk, shear and Young's moduli", "method": {"name": "small strains, starting from the crystal as relaxed in revPBE", "program": "our DFT code", "run_in": "revPBE", "as_run": ["Our DFT code strained the relaxed crystal, in revPBE."], "in_general": "The cell is strained slightly along each independent direction, its atoms are relaxed, and the elastic constants are read from the stresses, in the ground state's own method and magnetic order. The moduli are Hill's means for a dense polycrystal at 0 K. They say how a perfect crystal gives at first, and nothing of when it yields or breaks. Our DFT code, VASP or ABINIT gives the forces and stresses, and our own scripts fit the constants to them. Outside our DFT code they also relax the atoms, and they correct VASP's stress for its cutoff."}, "notes": ["Our DFT code strained the relaxed crystal, in revPBE."], "values": {"bulk_modulus_in_GPa": 177, "shear_modulus_in_GPa": 48, "Young's_modulus_in_GPa": 133}, "structure": {"cell": {"a": 4.789}, "sites": [["V", "6c", 0.25, 0, 0.5], ["Ge", "2a", 0, 0, 0]], "relaxed_in": "revPBE", "starting_structure": "a measured one from the Crystallography Open Database"}, "notes_on_the_results": {"notes": ["Elastic constants in GPa (atoms relaxed under strains of about 2%): C₁₁ = 242, C₁₂ = 145, C₄₄ = 48.5.", "A polycrystal, by Hill's mean: bulk modulus 177 GPa, shear modulus 48.5 GPa, Young's modulus 133 GPa, Poisson's ratio 0.37."]}, "run_times": {"this_calculation": ["Our DFT code, revPBE relaxation in a fixed cell for the elastic constants, 2 runs (8 atoms, 14×14×14 k-mesh): 39 s (5 steps) and 52 s (6 steps) on 16 vCPUs."]}}